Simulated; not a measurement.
{"formula": "TbPO4", "space_group": "I4_1/amd", "property": "point defect", "of": {"defect": "interstitial Li"}, "method": {"name": "HSE06 supercell at one k-point, with the atoms held where r²SCAN left them after a search in PBEsol, and corrected for its size", "program": "VASP 6.6.1, with our DFT code for the band gap and the permittivities, and pydefect 0.10.1 for the correction"}, "notes": ["Charges from +1 to −3 were calculated, in a supercell of 72 atoms whose images lie 9.8 Å apart. There, at one mean-value k-point, away from Γ, VASP relaxed twelve defect structures with PBEsol, and then, with r²SCAN, the best at each charge that the defect held. A relaxation stops, often at its first step in the second functional, once it is predicted to gain under 4 meV more in the first or 8 meV in the second, and that gain is counted. One that runs out of steps may have up to 50 meV left. The size correction (after Kumagai and Oba) uses a static permittivity of 8.1 to 9.1 by axis.", "Only its likeliest places were calculated, so a lower one may have been missed. Only the nearest neighbours are listed, so longer bonds may be left out.", "The remaining notes are on the crystal's structure and ground state.", "Tb is calculated as trivalent, with its 4f electrons held in the core, so their moment and levels are left out. Its PAW file is pslibrary's, regenerated with an added f projector that was set by agreement with VASP.", "Tb's filled 4f level can really lie above the anions' bands, and narrow the gap greatly.", "The gap in r²SCAN is usually too narrow, unless a real 4f level lies inside it."], "caution": "Some of these results are doubtful; see the notes after them.", "structure": {"origin_choice": 2, "cell": {"a": 6.925, "c": 6.044}, "sites": [["Tb", "4a", 0, 0.75, 0.125], ["P", "4b", 0, 0.25, 0.375], ["O", "16h", 0, 0.0757, 0.2164]], "relaxed_in": "r²SCAN", "starting_structure": "a measured one from the Crystallography Open Database"}, "values": {"host_band_gap_eV": 7.88, "stable_charges": [1], "further_charges_may_be_stable": true, "transition_levels": []}, "ground_state": {"method": "r²SCAN", "program": "our DFT code", "energy_above_hull_meV_per_atom": 0, "magnetic_order_without_4f_moments": "none"}, "notes_on_the_results": {"notes": ["VASP then ran HSE06 on five of the defect's structures and on the perfect cell, with the atoms held. Those are the states that were stable in r²SCAN or might become so, and the hybrid hasn't tested any other charge. The valence-band top is the perfect cell's highest level, moved by r²SCAN's step from its k-point to the true top, and the gap of 7.9 eV is HSE06's by our DFT code. The 4f electrons of Tb are held in the core, so any band edge, level or trapping that they would bring is left out.", "The study in r²SCAN has these doubts. A charge more negative than 0 would be unusual for this defect, and isn't counted. Whether a charge more negative than +1 is stable isn't known, since that turns on an energy that this method can't give. The hybrid ran only on its structures, so a level beside a charge of −2 isn't settled here either.", "As the Fermi level rises through the gap, the defect's charge seems to go from +1 to −2, then −3. (+1/−2) isn't settled, and came out 6.50 eV above the valence-band top and 1.38 eV below the conduction-band bottom. It takes more than one electron at once (negative U), and there the charge 0 lies 0.57 eV higher and −1 lies 0.04 eV higher. (−2/−3) isn't settled, and came out 6.83 eV above the valence-band top and 1.05 eV below the conduction-band bottom.", "Counting from the valence-band top, the study from r²SCAN's energies, in the same gap, has (+1/−2) at 6.44 eV; (−2/−3) at 6.79 eV. Not all of that study's levels are settled.", "At a charge of +1, it has 4 O at 1.88 to 1.96 Å. At a charge of −2, with one unpaired electron and 52% of the atoms' spin on one P, it has 3 O at 1.76 to 2.07 Å, and one P atom has moved 1.0 Å away from it. At a charge of −3, it has 6 O at 1.90 to 2.18 Å, and 4 O atoms have moved 0.7 to 0.8 Å off their sites.", "At a charge of −2 or −3 the defect has more electrons than its kind usually holds. The extra electrons may be trapped on the host's atoms beside it, and no run shows whether they would be lower if trapped far away.", "HSE06 often makes so wide a gap too narrow, by a few tenths of an eV or, in the widest, by over 2 eV, so levels may lie further from one edge or both than is given, and one just inside the true gap may be missed.", "The remaining notes are on the crystal's structure and ground state.", "Only estimates put some other structures of this formula higher, so one may still be lower. They rest partly on a stored DFT result in VASP's r²SCAN, shifted by a fit to the scale of our DFT code's r²SCAN, and partly on a structure that a learned potential relaxed, and DFT didn't."], "on_the_method": {"known_error": "This sort of defect wasn't checked systematically, but donors' levels deeper than 0.1 eV were 0.3 eV from measured ones on average, and anion vacancies' 0.5 eV."}}, "run_times": {"this_property": ["Our DFT code, r²SCAN single point (12 atoms, 4×4×4 k-mesh): 8 s on 4 vCPUs (Intel Xeon).", "Our DFT code, HSE06 single point with band energies (12 atoms, 32 k-points, bands at 2 k-points): 18 s on 16 vCPUs (Intel Xeon).", "Our DFT code, r²SCAN single point with band energies (12 atoms, 5×5×5 k-mesh, bands at 4 k-points): 9 s on 4 vCPUs (Intel Xeon).", "Our DFT code, r²SCAN DFPT Γ-point phonons, permittivity and Born charges with their ground state (12 atoms, 4×4×4 k-mesh): 43 s on 16 vCPUs (AMD EPYC).", "pydefect, finite-size charge corrections, 17 runs: 2 to 3 s each on 4 vCPUs, summing to 42 s.", "Its runs, timed or not, include those on the perfect crystal, and the semilocal search for the defect's structures."]}}